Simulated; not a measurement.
{"formula": "CsTiVBr6", "space_group": "C2", "property": "effective masses", "method": {"name": "r²SCAN+U+rVV10 without spin–orbit coupling or phonons, as the bare bands' conductivity masses, averaged over each edge's carriers at 300 K", "program": "The DFT code and BoltzTraP2 26.3.1"}, "notes": ["A carrier's mass is the harmonic mean over directions.", "The distance to the next band is the least at one k-point, among the states within 0.1 eV of the edge.", "The moments are held in their order, which a real crystal may have lost at 300 K. Another order, even of nearly the same energy, can halve or double a heavy mass.", "Values are capped at 50 mₑ. A heavier mass is only rough, and the interpolation's noise can make it far too light.", "These masses can depend strongly on the U, and with the same U two codes differed by a quarter in one of our tests. Real carriers in such a crystal may hop as small polarons, which are left out.", "The remaining notes are on the crystal's structure and ground state.", "The crystal's structure is within 0.1 Å of space group P312.", "In our tests on five chlorides and bromides, the gap in r²SCAN with a U was up to 1.5 eV too narrow.", "r²SCAN+U+rVV10 can choose the wrong magnetic order, or give one to a crystal that really has none.", "With a U, an order of the d orbitals can distort a crystal far more than it really does."], "caution": "Some of these results are doubtful; see the notes after them.", "structure": {"cell": {"a": 6.737, "b": 11.644, "c": 8.167, "beta": 90.16}, "sites": [["Cs", "2a", 0, 0, 0], ["Ti", "2b", 0, 0.333, 0.5], ["V", "2b", 0, 0.668, 0.5], ["Br", "4c", 0.1389, 0.4981, 0.6816], ["Br", "4c", 0.1773, 0.1825, 0.6816], ["Br", "4c", 0.1854, 0.8189, 0.6853]], "relaxed_in": "r²SCAN+U+rVV10 (U = 1.4 eV on Ti and 1 eV on V)", "starting_structure": "a calculated one from the Alexandria database"}, "values": {"electron_mass_mₑ": 30, "electron_masses_by_direction_mₑ": {"along a": 10, "along b": "over 50", "along c": "over 50"}, "electron_density_of_states_mass_mₑ": 14, "effective_density_of_conduction_states_at_300_K_per_cm3": 1.3e+21, "distance_to_the_next_conduction_band_of_its_spin_eV": 0.07, "hole_mass_mₑ": "over 50", "hole_masses_by_direction_mₑ": {"along a": 28, "along b": "over 50", "along c": "over 50"}, "hole_density_of_states_mass_mₑ": 25, "effective_density_of_valence_states_at_300_K_per_cm3": 3.1e+21, "distance_to_the_next_valence_band_of_its_spin_eV": 0.0}, "ground_state": {"method": "r²SCAN+U+rVV10", "program": "dft", "energy_above_hull_meV_per_atom": 57, "magnetic_order": "antiferromagnetic"}, "notes_on_the_results": {"notes": ["Electrons: 10.2 mₑ along a, 460 along b and 1700 along c, with a harmonic mean of 29.7. Their density-of-states mass, with all bands and valleys, is 13.6 mₑ. At the edge's own wavevector, the next band of its spin lies 0.09 eV higher. Among the states within 0.1 eV of the edge, that vertical distance falls to about 0.07 eV.", "Holes: 28.0 mₑ along a, 280 along b and 540 along c, with a harmonic mean of 73. Their density-of-states mass, with all bands and valleys, is 25.0 mₑ. At the edge's own wavevector, the next band of its spin lies 0.02 eV lower. Among the states within 0.1 eV of the edge, that vertical distance falls to zero.", "The gap of these bands, 1.32 eV, is well under HSE06's, 2.30, but HSE06 can overstate the gaps of such compounds, so either may be the nearer.", "The magnetic cell is twice as large as the crystal's primitive cell. That folds the bands, so the next band can be the same one, brought from another wavevector.", "The remaining notes are on the crystal's structure and ground state.", "The crystal's relaxation began in space group P312 with 9 atoms in the primitive cell, and didn't keep that symmetry."], "on_the_method": {"known_error": "We have no test on magnets or on bands as narrow as its electrons' and holes', whose masses depend strongly on the functional and the U, and whose real carriers often hop as small polarons."}}, "run_times": {"this_property": ["r²SCAN+U+rVV10 single point with band energies, 5 runs (18 atoms, 72 k-points, spin-polarised): from 33 s (bands at 1 k-point) to 99 s (bands at 320 k-points) on 16 vCPUs, summing to 5.6 min.", "BoltzTraP2, band interpolation and Boltzmann transport (18 atoms, 12 bands, 149 irreducible k-points): 3 s on 4 vCPUs (AMD EPYC).", "Together these used 90 vCPU-minutes."]}}